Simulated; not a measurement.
{"formula": "HgF", "space_group": "I4/mmm", "property": "relaxed structure and ground state", "method": {"name": "RPBE", "program": "dft", "in_general": "The crystal is relaxed with density functional theory in a plane-wave PAW code, using RPBE, a GGA functional, with spin. DFT starts from a learned potential's guess (PET-MAD or PET-OMat) where that lies near the starting structure, and from the starting structure too where the guess goes far. A few collinear magnetic orders are tried wherever a moment survives, and the relaxation keeps the starting symmetry unless such an order lowers it. All this is at 0 K, for perfectly ordered crystals, without zero-point energy, spin–orbit coupling, a Hubbard U or long-range dispersion forces."}, "caution": "Some of these results are doubtful; see the notes after them.", "values": {"volume_Å3_per_atom": 25.46, "density_g_per_cm3": 7.16, "formation_energy_eV_per_atom": -1.066, "band_gap_eV": 2.92, "least_direct_gap_eV": 3.13, "magnetic_order": "none"}, "structure": {"cell": {"a": 4.328, "c": 10.875}, "sites": [["Hg", "4e", 0, 0, 0.1182], ["F", "4e", 0, 0, 0.3114]], "relaxed_in": "RPBE", "starting_structure": "a measured one from the Crystallography Open Database", "before_relaxation": {"space_group": "I4/mmm", "cell": {"a": 3.66, "c": 10.9}, "sites": [["Hg", "4e", 0, 0, 0.111], ["F", "4e", 0, 0, 0.323]]}}, "measured": ["Measured at an unlisted temperature: a = 3.660 Å and c = 10.900 Å (Wyckoff, Crystal Structures, volume 1, 1963; COD 9008977). The relaxed volume is 39.5% larger. In the measured cell, the relaxed fractional coordinates put every atom within 0.13 Å of its measured place."], "notes_on_the_results": {"notes": ["Relaxed HgF: space group I4/mmm, 4 atoms in the primitive cell, 25.46 Å³ per atom, 7.16 g/cm³", "Neighbours: Hg has 1 F at 2.10 Å and 1 Hg at 2.57 Å (F–Hg–Hg 180°). F has 1 Hg at 2.10 Å.", "The strongest bonds, judged by their lengths, form separate Hg₂F₂ groups, and the shortest contact between those is Hg–F at 3.15 Å.", "Formation energy: −1.066 eV per atom, from fcc Hg (space group Fm-3m, not its usual form) and F₂ molecules.", "Magnetism: no moments survive from a start with parallel spins.", "Band gap (RPBE): 2.92 eV, indirect, from the zone-boundary point k = (0.5, 0, 0.5) to the zone-boundary point k = (0, 0, 1). The least direct gap is 3.13 eV, at the zone-boundary point k = (0, 0, 1). Here k is in the reciprocal axes of the conventional cell."], "on_the_method": {"caveats": ["Its layers, chains or molecules are all but unbound in this functional, so its volume probably depends on where the relaxation stopped."]}}, "run_times": {"this_calculation": ["RPBE single point (4 atoms, 147 k-points, spin-polarised): 2 s on 4 vCPUs (AMD EPYC).", "RPBE relaxation, 3 runs (4 atoms): from 3 s (128 k-points, 2 steps) to 8 s (400 k-points, 2 steps) on 4 vCPUs, summing to 15 s.", "RPBE single point with band energies, 2 runs (4 atoms, 128 k-points): 3 s (bands at 61 k-points) and 4 s (bands at 21 k-points) on 4 vCPUs.", "Together these used 96 vCPU-seconds."]}}